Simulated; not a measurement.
{"title": "Zr dissolved in hexagonal NbN", "series": ["Guests in hexagonal NbN, on the Nb site", "Zr in conducting nitrides, on a metal's site"], "method": "Plane-wave PAW DFT in our DFT code, in a neutral periodic cell of the ideal crystal, of fixed size, at 0 K, with no zero-point energy or spin–orbit coupling. The learned potential PET-OMat-S 1.0 proposed starting structures, and gives none of the values. r²SCAN relaxed them with quicker settings: a 2×2×2 k-mesh, a smearing of 0.2 eV, coarser grids, larger cores for a host's late metals, and plane waves that fade out around 390 eV. r²SCAN's energies are single points at those structures, on a 6×6×6 mesh (interpolated from a coarser one) with that cutoff at 510 eV and a search for lower electronic and magnetic states, and are extrapolated from a smearing of 0.1 eV to none. PBEsol, RPBE and optB86b-vdW gave single points on the coarse mesh, with spin only where r²SCAN has moments and with those structures stretched to each one's own lattice, and take r²SCAN's correction for the mesh.", "definitions": "A solution energy is that of putting one guest atom in the crystal, and is positive where that costs energy. The guest comes from hexagonal close-packed Zr. A removed host atom goes to a reservoir at either of two limits. Each is where the host meets that pure element (body-centred cubic Nb; N₂ gas) or, if that comes first, where the other element's vacancies cost nothing. Each method has its own limits, which are named as in r²SCAN. These are outer bounds, which ignore antisites, the host's other compounds and any that the guest would form. A relaxation volume is by how much the defect would swell the crystal at a fixed shape (which the bulk modulus also assumes), from the cell's pressure. The strain energy is roughly what that swelling would take off the solution energy, and hasn't been taken off. A route's highest saddle includes the making of any vacancy, and so is its activation energy in equilibrium, along its easiest direction. Routes and sites that aren't listed aren't compared, and may be lower.", "known_errors": "These solution energies haven't been checked against measurements. In compounds, activation energies were on average 51% off the measured ones, and 9 of 10 were too high. That misses our mark for the values. In tests, a final mesh 1.6 times as dense moved 9 solution energies by 0.03 eV on average (0.9% of their size, and 0.06 eV at most). Cells of twice the size moved 15 solution energies by 0.05 eV on average (1.4% of their size, and 0.19 eV at most). VASP in our DFT code's place moved 9 solution energies by 0.01 eV on average (0.3% of their size, and 0.03 eV at most).", "host": {"name": "hexagonal NbN", "structure": "WC type", "space_group": "P-6m2 (187)", "r²SCAN lattice constants, Å": [2.953, 2.953, 2.876], "r²SCAN bulk modulus, GPa": 332, "supercell": "128 sites, at least 11.5 Å from their images", "formation energy, eV per atom": {"r²SCAN": -1.33, "PBEsol": -1.33, "RPBE": -0.95, "optB86b-vdW": -1.34}, "r²SCAN mean Bader charges, e": {"Nb": 1.59, "N": -1.59}, "r²SCAN chemical potentials, in eV from the pure elements'": {"Nb-rich": {"Nb": 0.0, "N": -2.66}, "N-rich": {"Nb": -2.66, "N": 0.0}}}, "sites": {"on the Nb site": {"solution energy, eV": {"against pure Nb": {"r²SCAN": -0.26, "PBEsol": -0.32, "RPBE": -0.29, "optB86b-vdW": -0.35}, "Nb-rich": {"r²SCAN": -0.26, "PBEsol": -0.32, "RPBE": -0.29, "optB86b-vdW": -0.35}, "N-rich": {"r²SCAN": -2.92, "PBEsol": -2.98, "RPBE": -2.2, "optB86b-vdW": -3.02}}, "agreement": "r²SCAN, PBEsol, RPBE and optB86b-vdW put its value against pure Nb from -0.35 to -0.26 eV, a spread of 35% of r²SCAN's value.", "in r²SCAN": {"guest's nearest atoms' distances, Å": {"N": [2.27, 2.27, 2.27, 2.27, 2.27, 2.27], "Nb": [2.89, 2.89]}, "guest's Bader charge, e": 1.82, "guest's Bader volume, Å³": 11.0, "guest's moment, μB": 0.0, "relaxation volume, Å³": 2.5, "those distances in the perfect crystal, Å": {"N": [2.23, 2.23, 2.23, 2.23, 2.23, 2.23], "Nb": [2.88, 2.88]}, "guest's distance from the site, Å": 0.0, "largest move of a host atom, Å": 0.04, "strain energy of the fixed cell, eV": 0.0, "atoms around the guest (x y z from it, Å)": "N 1.50 -0.86 1.47; N 1.50 -0.86 -1.47; N 0.00 1.73 -1.47; N 0.00 1.73 1.47; N -1.50 -0.87 1.47; N -1.50 -0.87 -1.47; Nb 0.00 0.00 -2.89; Nb 0.00 0.00 2.89; Nb 2.97 0.00 0.00; Nb 1.48 -2.57 0.00; Nb 1.49 2.57 0.00; Nb -1.49 2.57 0.00; Nb -1.48 -2.57 0.00; Nb -2.97 0.00 0.00"}}}, "compared": {"Nb-rich": {"each route's highest saddle over the guest on its lowest site, eV": {"by Nb vacancies": {"r²SCAN": 6.39, "PBEsol": 6.48, "RPBE": 5.66, "optB86b-vdW": 6.45}}}, "N-rich": {"each route's highest saddle over the guest on its lowest site, eV": {"by Nb vacancies": {"r²SCAN": 3.73, "PBEsol": 3.82, "RPBE": 3.75, "optB86b-vdW": 3.78}}}}, "run_times": ["r²SCAN relaxation of the perfect supercell, in our DFT code (128 atoms): 78 s on 16 vCPUs (AMD EPYC).", "r²SCAN single points at the full cutoff, on the fine mesh with a search for lower electronic states, and on the coarse mesh, in our DFT code (128 atoms): 542 s on 16 vCPUs (AMD EPYC).", "single points in PBEsol, RPBE, optB86b-vdW, in our DFT code (128 atoms): 111 s on 8 vCPUs (AMD EPYC).", "relaxations of a reference crystal or molecule in each functional, in our DFT code, 8 runs (1 to 2 atoms): 7 to 19 s each on 8 vCPUs (AMD EPYC).", "a search for single sites' forms with the learned potential PET-OMat-S 1.0, which only proposes structures (128 atoms): 67 s on 4 vCPUs (AMD EPYC).", "r²SCAN relaxations of one site, in our DFT code (128 atoms): 79 s on 8 vCPUs (AMD EPYC 9755).", "r²SCAN single points at the full cutoff, on the fine mesh with a search for lower electronic states, and on the coarse mesh, in our DFT code (128 atoms): 39 s on one H100.", "single points in PBEsol, RPBE, optB86b-vdW, in our DFT code (128 atoms): 14 s on one H100."]}